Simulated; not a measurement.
{"formula": "Hf4Ru3Rh", "space_group": "Pmmm", "property": "relaxed structure and formation energy", "method": {"name": "r²SCAN", "program": "dft", "known_error": "On alloys and other crystals with few anions or none in our tests, it missed measured formation enthalpies by 0.05 eV per atom and volumes by 1.5% on average. Its competing phases and elements may have used any of our builds. Put on one zero, their energies agreed within 0.13 meV per atom in nine of ten, but about one magnetic run in fifty ended in another state."}, "notes": ["A learned potential took the relaxation's first steps, and DFT finished it. No distortion of lower symmetry was looked for, except any that an order of spins or orbitals brings, so the crystal may be unstable against one.", "The values with spin–orbit coupling rest on a further run, with no atom moved. All the others leave it out.", "The hull is built from a list of measured and predicted phases of these elements, in the same method. Most of those were relaxed by a learned potential and then loosely by DFT, which in a few left the potential's cell as it was.", "In our tests the cohesive energies of 22 transition metals missed by 0.4 eV per atom on average, and a compound carries its elements' errors in proportion.", "The states at the Fermi level are averaged over about 0.1 eV.", "A label such as Hf1 counts that element's sites, in the structure's order.", "The formation energy is relative to hcp Hf, hcp Ru and fcc Rh."], "structure": {"cell": {"a": 3.247, "b": 4.567, "c": 9.13}, "sites": [["Hf", "1a", 0, 0, 0], ["Hf", "1c", 0, 0, 0.5], ["Hf", "2r", 0, 0.5, 0.2481], ["Ru", "1f", 0.5, 0.5, 0], ["Ru", "2s", 0.5, 0, 0.2509], ["Rh", "1h", 0.5, 0.5, 0.5]], "relaxed_in": "r²SCAN", "before_relaxation": {"source": "a calculated one from the Alexandria database", "space_group": "Pmmm", "cell": {"a": 3.245, "b": 4.6, "c": 9.193}, "sites": [["Hf", "1a", 0, 0, 0], ["Hf", "1c", 0, 0, 0.5], ["Hf", "2r", 0, 0.5, 0.2477], ["Ru", "1f", 0.5, 0.5, 0], ["Ru", "2s", 0.5, 0, 0.2506], ["Rh", "1h", 0.5, 0.5, 0.5]]}}, "values": {"formation_energy_eV_per_atom": -0.86, "energy_above_hull_meV_per_atom": 24, "cohesive_energy_eV_per_atom": 7.08, "band_gap_eV": 0.0, "states_at_fermi_level_per_eV_per_atom": 0.46, "unenhanced_sommerfeld_coefficient_mJ_per_K2_per_mol_of_atoms": 1.07, "density_g_per_cm3": 13.74, "volume_Å3_per_atom": 16.92, "magnetic_order": "none", "formation_energy_with_spin_orbit_eV_per_atom": -0.87, "band_gap_with_spin_orbit_eV": 0.0, "states_at_fermi_level_with_spin_orbit_per_eV_per_atom": 0.45, "dimensions_of_bonding": 3, "is_polar": false, "nearest_neighbours_Å": {"Hf–Ru": 2.79, "Hf–Rh": 2.8}, "neighbours": {"Hf1": "8 Ru (4 at 2.80 and 4 at 2.81 Å) and 6 Hf (4 at 3.22 and 2 at 3.25 Å)", "Hf2": "4 Ru at 2.79 Å, 4 Rh at 2.80 Å and 6 Hf (4 at 3.24 and 2 at 3.25 Å)", "Hf3": "6 Ru (2 at 2.79 and 4 at 2.80 Å), 2 Rh at 2.81 Å and 6 Hf (2 at 3.22, 2 at 3.24 and 2 at 3.25 Å)", "Ru1": "8 Hf (4 at 2.79 and 4 at 2.80 Å) and 6 Ru (4 at 3.23 and 2 at 3.25 Å)", "Ru2": "8 Hf (2 at 2.79, 4 at 2.80 and 2 at 2.81 Å), 2 Rh at 3.22 Å and 4 Ru (2 at 3.23 and 2 at 3.25 Å)", "Rh": "8 Hf (4 at 2.80 and 4 at 2.81 Å), 4 Ru at 3.22 Å and 2 Rh at 3.25 Å"}, "lowest_mixture_of_other_formulas": [{"formula": "HfRu", "space_group": "Pm-3m", "share_of_atoms": 0.75, "formation_energy_eV_per_atom": -0.864, "structure_is_from": "the Materials Project"}, {"formula": "HfRh", "space_group": "Cmcm", "share_of_atoms": 0.25, "formation_energy_eV_per_atom": -0.946, "structure_is_by_analogy": true}], "energy_above_that_mixture_meV_per_atom": 24}, "notes_on_the_results": {"notes": ["Another structure of this formula, one built by analogy with a form of Hf₄Tc₃Rh, in space group I4/mmm, lies 3 meV per atom above the crystal, which counts as a tie, and has nearly the same volume.", "No lower state came from starting with parallel or opposed spins."]}, "run_times": {"relaxation_and_ground_state": ["The learned potential PET-MAD, first guess at the structure, which DFT may not use (8 atoms): 11 s on 4 vCPUs (AMD EPYC).", "r²SCAN single point, 9 runs (8 atoms): from 15 s (64 k-points, spin-polarised) to 41 s (640 k-points) on 4 vCPUs (Intel Xeon), summing to 3.6 min.", "r²SCAN single point, 5 runs (16 atoms, spin-polarised, light settings): from 10 s (144 k-points) to 41 s (112 k-points) on 16 vCPUs, summing to 2.0 min.", "r²SCAN relaxation (8 atoms, 288 k-points, 5 steps): 6 s on 16 vCPUs (AMD EPYC).", "r²SCAN single point with band energies (8 atoms, 324 k-points, bands at 269 k-points): 10 s on 16 vCPUs (Intel Xeon).", "r²SCAN single point with density of states (8 atoms, 180 k-points, 1,440-point k-mesh for the density of states): 7 s on 16 vCPUs (AMD EPYC).", "r²SCAN+SOC single point with density of states (8 atoms, 180 k-points, 1,440-point k-mesh for the density of states): 54 s on 16 vCPUs (Intel Xeon).", "Together these used 68 vCPU-minutes."]}}